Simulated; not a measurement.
{"formula": "V6AuSn", "space_group": "Pm-3", "property": "magnetic ordering temperature, exchange couplings and magnons", "method": {"name": "r²SCAN linear response, with a classical Monte Carlo", "program": "The DFT code and UppASD 6.0.2"}, "notes": ["The spins are turned slightly, with all the electrons free to relax, and the energy is mapped on E = −Σ J e·e over pairs of unit vectors, so a positive J favours parallel spins.", "The response is on a k-mesh of 686 points, with 92 empty bands and a smearing of 0.1 eV.", "The model leaves out anisotropy, which can hold a collinear order against a small gain.", "The Curie–Weiss temperature is much rougher than an ordering temperature, and can have the wrong sign where couplings compete.", "A coupling's neighbours are the number of such pairs that an atom of its first site has, on average.", "The values leave out spin–orbit coupling.", "The remaining notes are on the crystal's structure and ground state.", "r²SCAN can give a metal moments that are too large, or that the real one lacks, and can choose the wrong order."], "caution": "Some of these results are doubtful; see the notes after them.", "structure": {"cell": {"a": 4.955}, "sites": [["V", "6f", 0.2459, 0, 0.5], ["Au", "1a", 0, 0, 0], ["Sn", "1b", 0.5, 0.5, 0.5]], "relaxed_in": "r²SCAN", "starting_structure": "a calculated one from the Open Quantum Materials Database"}, "values": {"neel_temperature_K": null, "mean_field_temperature_K": null, "curie_weiss_temperature_K": -1060, "model_keeps_the_order": false, "magnon_bandwidth_meV": null, "mean_spins_with_what_they_induce_μB": {"V": 1.66}, "chief_couplings": [{"pair": "V–V", "distance_Å": 2.44, "neighbours": 1, "spins": "opposed", "J_meV": -63.3}, {"pair": "V–V", "distance_Å": 2.52, "neighbours": 1, "spins": "opposed", "J_meV": -82.3}, {"pair": "V–V", "distance_Å": 3.03, "neighbours": 8, "spins": "half opposed", "J_meV": {"from": -25.2, "to": -16.0}}, {"pair": "V–V", "distance_Å": 4.61, "neighbours": 2, "spins": "opposed", "J_meV": -8.4}, {"pair": "V–V", "distance_Å": 4.61, "neighbours": 4, "spins": "half opposed", "J_meV": -3.8}, {"pair": "V–V", "distance_Å": 4.61, "neighbours": 2, "spins": "parallel", "J_meV": -1.5}, {"pair": "V–V", "distance_Å": 4.66, "neighbours": 2, "spins": "parallel", "J_meV": 5.4}, {"pair": "V–V", "distance_Å": 4.66, "neighbours": 4, "spins": "half opposed", "J_meV": 2.9}, {"pair": "V–V", "distance_Å": 4.66, "neighbours": 2, "spins": "opposed", "J_meV": 0.6}, {"pair": "V–V", "distance_Å": 4.96, "neighbours": 2, "spins": "parallel", "J_meV": 11.2}, {"pair": "V–V", "distance_Å": 4.96, "neighbours": 4, "spins": "parallel", "J_meV": -2.9}, {"pair": "V–V", "distance_Å": 5.52, "neighbours": 4, "spins": "opposed", "J_meV": {"from": -0.2, "to": 6.2}}]}, "ground_state": {"method": "r²SCAN", "program": "dft", "energy_above_hull_meV_per_atom": 19, "magnetic_order": "antiferromagnetic"}, "notes_on_the_results": {"notes": ["With all its spins parallel, the crystal lies 49 meV per spin above this order in r²SCAN, which is far less than in the model. So its spins don't follow the model, and none of these values can be relied on.", "In this calculation it is a metal.", "All of one atom's couplings add up to: V +195 meV. In such a sum each counts as positive where it favours this order. The model fades them out between 7 and 14 Å, and each sum is of the faded ones, though the chief couplings are given whole. Pairs that the crystal's symmetry relates have different couplings in this order, which no Heisenberg model on a rigid lattice would give. One cause may be that the order strains the cell, so that the pairs' lengths differ from those listed by up to 0.08 Å. The couplings are therefore averaged for all but the magnons, and then add up to: V +159 meV. In the model, parallel spins lie 217 meV per spin above this order, with the structure held.", "Cooled in UppASD, the model ends in another collinear order, 8.5 meV per spin below this order. That gain is 9.6% of the cooled state's energy. In that state the V–V pairs at 3.03 Å that are opposed in this order have a mean cosine of 0.00, and the V–V pairs at 3.03 Å that are parallel in this order have a mean cosine of 0.00.", "In a classical Monte Carlo (UppASD) the cooled state orders at 181 K, against 682 K in mean field. Since that state isn't the collinear order that was calculated, neither of its temperatures is given as a value. Couplings from small turns may not hold so far from the calculated order, so they suggest only that turning some spins would lower it.", "The remaining notes are on the crystal's structure and ground state.", "In its magnetic order, a distortion strains the crystal by up to 1.4% and shifts atoms by up to 0.04 Å, which is averaged out in the structure that is given."]}, "run_times": {"this_property": ["r²SCAN single point (8 atoms, 128 k-points, spin-polarised, light settings): 8 s on 4 vCPUs (Intel Xeon).", "r²SCAN single point with exchange couplings (8 atoms, 686 k-points, spin-polarised): 72 min on 16 vCPUs (Intel Xeon).", "UppASD, classical Heisenberg Monte Carlo temperature scan with the model's ground state and spin waves (6 spins and 1,692 couplings per cell, supercells of some thousands of spins): 46 s on 16 vCPUs (AMD EPYC).", "Together these used 19 vCPU-hours."]}}